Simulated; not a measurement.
{"formula": "HfPSe", "space_group": "P4/nmm", "property": "Bader charges", "method": {"name": "r²SCAN+rVV10, with Bader's analysis of the density", "program": "our DFT code", "known_error": "In our tests on over 100 crystals, our DFT code's and VASP's mean charges of an element differed by 0.01 e in the median, and by about 0.3 e at most, in perchlorates, where our DFT code's match a calculation with all the electrons."}, "notes": ["A Bader charge is not an oxidation state: in a salt it's usually smaller, and in an alloy it also counts how the atoms share the space.", "Our own script averages the atoms' charges, and gives any maximum of the density on a bond between two like atoms of a non-metal or metalloid to those atoms.", "Electrons between the atoms, as in an electride, count as an atom's unless the density has a maximum there.", "The values leave out spin–orbit coupling."], "structure": {"origin_choice": 2, "cell": {"a": 3.554, "c": 9.172}, "sites": [["Hf", "2c", 0.25, 0.25, 0.2116], ["P", "2a", 0.75, 0.25, 0], ["Se", "2c", 0.25, 0.25, 0.6565]], "relaxed_in": "r²SCAN+rVV10", "starting_structure": "a calculated one from the Alexandria database"}, "values": {"mean_charges_e": {"Hf": 1.87, "P": -0.79, "Se": -1.08}, "mean_basin_volumes_Å3": {"Hf": 13.1, "P": 16.4, "Se": 28.4}}, "ground_state": {"method": "r²SCAN+rVV10", "program": "our DFT code", "energy_above_hull_meV_per_atom": 79, "magnetic_order": "none"}, "run_times": {"this_property": ["Our DFT code, r²SCAN+rVV10 single point with Bader charges (6 atoms, 768 k-points): 31 s on 4 vCPUs (Intel Xeon)."]}}